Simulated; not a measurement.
{"formula": "TiMoGaC", "space_group": "P-3m1", "property": "relaxed structure and formation energy", "method": {"name": "r²SCAN", "program": "dft", "known_error": "On alloys and other crystals with few anions or none in our tests, it missed measured formation enthalpies by 0.05 eV per atom and volumes by 1.5% on average. Its competing phases and elements may have used any of our builds. Put on one zero, their energies agreed within 0.13 meV per atom in nine of ten, but about one magnetic run in fifty ended in another state."}, "notes": ["A learned potential took the relaxation's first steps, and DFT finished it. No distortion of lower symmetry was looked for, except any that an order of spins or orbitals brings, so the crystal may be unstable against one.", "The hull is built from a list of measured and predicted phases of these elements, in the same method. Most of those were relaxed by a learned potential and then loosely by DFT, which in a few left the potential's cell as it was.", "In our tests the cohesive energies of 22 transition metals missed by 0.4 eV per atom on average, and a compound carries its elements' errors in proportion.", "The states at the Fermi level are averaged over about 0.1 eV.", "A label such as C1 counts that element's sites, in the structure's order.", "The formation energy is relative to ω-Ti (lower in r²SCAN than its usual form), bcc Mo, α-Ga and graphite.", "Our list of phases has no other structure of this formula, so none was compared."], "values": {"formation_energy_eV_per_atom": -0.517, "energy_above_hull_meV_per_atom": 68, "cohesive_energy_eV_per_atom": 5.71, "band_gap_eV": 0.0, "states_at_fermi_level_per_eV_per_atom": 0.27, "unenhanced_sommerfeld_coefficient_mJ_per_K2_per_mol_of_atoms": 0.64, "density_g_per_cm3": 7.0, "volume_Å3_per_atom": 13.37, "magnetic_order": "none", "dimensions_of_bonding": 3, "is_polar": false, "nearest_neighbours_Å": {"Mo–C": 2.11, "Ti–C": 2.11, "Mo–Ga": 2.75}, "neighbours": {"Ti": "3 C at 2.11 Å, 3 Ga at 2.80 Å and 9 Ti (3 at 2.90 and 6 at 3.06 Å)", "Mo": "3 C at 2.11 Å, 3 Ga at 2.75 Å and 9 Mo (3 at 2.91 and 6 at 3.06 Å)", "Ga": "3 Mo at 2.75 Å, 3 Ti at 2.80 Å and 6 Ga at 3.06 Å [anticuboctahedron]", "C1": "6 Ti at 2.11 Å [CTi₆ octahedron, angles 87 to 93°]", "C2": "6 Mo at 2.11 Å [CMo₆ octahedron]"}, "lowest_mixture_of_other_formulas": [{"formula": "Ti3Mo2Ga2C4", "space_group": "R-3m", "share_of_atoms": 0.393, "formation_energy_eV_per_atom": -0.653, "structure_is_from": "our own calculations"}, {"formula": "Ti4GaC3", "space_group": "P6_3/mmc", "share_of_atoms": 0.286, "formation_energy_eV_per_atom": -0.942, "structure_is_from": "the Materials Project"}, {"formula": "Mo3Ga", "space_group": "Pm-3n", "share_of_atoms": 0.171, "formation_energy_eV_per_atom": -0.187, "structure_is_from": "the Materials Project"}, {"formula": "MoGa2", "space_group": "Cmcm", "share_of_atoms": 0.15, "formation_energy_eV_per_atom": -0.184, "structure_is_from": "Alexandria"}], "energy_above_that_mixture_meV_per_atom": 68}, "structure": {"cell": {"a": 3.062, "c": 13.175}, "sites": [["Ti", "2d", "1/3", "2/3", 0.087], ["Mo", "2d", "1/3", "2/3", 0.4121], ["Ga", "2d", "1/3", "2/3", 0.7482], ["C", "1a", 0, 0, 0], ["C", "1b", 0, 0, 0.5]], "relaxed_in": "r²SCAN", "before_relaxation": {"source": "a calculated one, made by putting other elements into a structure from the Materials Project or the Crystallography Open Database and relaxing it with the learned potential PET-OMat", "space_group": "P-3m1", "cell": {"a": 3.076, "c": 13.224}, "sites": [["Ti", "2d", "1/3", "2/3", 0.0867], ["Mo", "2d", "1/3", "2/3", 0.4124], ["Ga", "2d", "1/3", "2/3", 0.7483], ["C", "1a", 0, 0, 0], ["C", "1b", 0, 0, 0.5]]}}, "notes_on_the_results": {"notes": ["Through its 3 C, Ti shares edges with 3 Ti, and corners with 9 Ti (Ti–C–Ti 93 to 180°). Through its 3 C, Mo shares edges with 3 Mo, and corners with 9 Mo (Mo–C–Mo 93 to 180°). That count leaves out Ga.", "No lower state came from starting with parallel or opposed spins.", "Its electrons could fill whole bands, but these overlap the next by at least 0.91 eV."]}, "run_times": {"relaxation_and_ground_state": ["The learned potential PET-MAD, first guess at the structure, which DFT may not use (8 atoms): 21 s on 4 vCPUs (AMD EPYC).", "r²SCAN single point, 6 runs (8 atoms): from 5 s (432 k-points, light settings) to 12 s (432 k-points, spin-polarised, light settings) on 4 vCPUs, summing to 43 s.", "r²SCAN single point, 6 runs: from 6 s to 28 s (both of those: 8 atoms, 432 k-points, spin-polarised, light settings) on 16 vCPUs, summing to 83 s.", "r²SCAN relaxation (8 atoms, 432 k-points, 7 steps): 10 s on 16 vCPUs (Intel Xeon).", "r²SCAN relaxation (8 atoms, 972 k-points, 5 steps): 17 s on 4 vCPUs (Intel Xeon 6975P-C).", "r²SCAN single point with band energies (8 atoms, 441 k-points, bands at 192 k-points): 18 s on 4 vCPUs (Intel Xeon Platinum 8488C).", "Together these used 31 vCPU-minutes."]}}